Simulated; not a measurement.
{"formula": "NaClO4", "space_group": "Cmcm", "property": "refractive index and optical absorption", "method": {"name": "r²SCAN by independent particles, moved to HSE06's gap, without excitons, local fields, phonons or spin–orbit coupling", "program": "dft", "known_error": "In our tests on 54 crystals with direct gaps over 1.2 eV, it missed the refractive index measured below the gap by 3% on average, while Abbe numbers were about a quarter too high, and absorption near the edge was often only half the measured."}, "notes": ["The onsets share the error of HSE06's gap. In our tests on 19 crystals other than halides to which it gave over 6 eV, HSE06 missed the measured gap, mostly an edge of absorption, by 0.65 eV on average, and was usually too narrow.", "The remaining notes are on the crystal's structure and ground state.", "The gap in r²SCAN is typically 20 to 30% too narrow, by our tests."], "structure": {"cell": {"a": 7.051, "b": 6.375, "c": 7.044}, "sites": [["Na", "4c", 0, 0.1571, 0.25], ["Cl", "4c", 0, 0.6605, 0.25], ["O", "8f", 0, 0.2057, 0.5842], ["O", "8g", 0.1664, 0.5274, 0.25]], "relaxed_in": "r²SCAN", "starting_structure": "a measured one from the Crystallography Open Database"}, "values": {"refractive_index_at_long_wavelengths": 1.55, "electronic_permittivity": 2.4, "refractive_index_at_589_nm": 1.56, "refractive_index_at_589_nm_by_polarisation": {"along a": 1.56, "along b": 1.57, "along c": 1.55}, "birefringence_at_long_wavelengths": 0.02, "birefringence_at_589_nm": 0.02, "abbe_number": 77, "onset_of_direct_absorption_at_1_per_μm_eV": 9.14, "onset_above_band_gap_eV": 1.25, "onset_of_direct_absorption_at_10_per_μm_eV": 9.32, "direct_absorption_at_589_nm_per_μm": 0, "efficiency_of_an_ideal_solar_cell_0.5_μm_thick_by_direct_absorption_percent": 0.0}, "measured": ["Measured: refractive index 1.4617 (orthorhombic, single listed value).", "Measured: refractive index 1.4617 (orthorhombic, at 589 nm).", "Measured: refractive index 1.4617 (at 589 nm, anisotropic crystal).", "Measured: refractive index 1.46 (at 589 nm, single value).", "Measured: size of the birefringence 0.012."], "ground_state": {"method": "r²SCAN", "program": "dft", "energy_above_hull_meV_per_atom": 66, "magnetic_order": "none"}, "notes_on_the_results": {"notes": ["Every transition is moved up by 1.26 eV, which makes the least direct gap 8.24 eV, as in HSE06. The band gap in HSE06 is 7.89 eV, and without phonons nothing is absorbed between the two.", "The transition across r²SCAN's least direct gap, at Γ, is forbidden or nearly so: its Kane energy 2|p|²/m is under 0.01 eV. The first transition at that point whose mean Kane energy is 1 eV or more lies 1.75 eV higher.", "Direct absorption that is under 1 per μm, but can still matter in a thick piece, begins at the least direct gap of 8.24 eV.", "The polarisations' onsets lie close together: their spread, from where one reaches 1 per μm to where all do, is 0.08 eV.", "Up to 15 eV, the mean ε₂, smoothed, has peaks of 4.6 at 10.4 eV and 4.2 at 12.8 eV."]}, "run_times": {"this_property": ["HSE06 single point (12 atoms, 32 k-points): 10 s on 16 vCPUs (AMD EPYC).", "r²SCAN single point with independent-particle optics, 2 runs (12 atoms, 108 k-points): 10 s (1 k-point for the optics, 27 empty bands) and 1.8 min (40 empty bands) on 4 vCPUs (AMD EPYC).", "Together these used 10 vCPU-minutes."]}}